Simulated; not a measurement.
{"film": "amorphous In–Ga–Zn oxide (In:Ga:Zn = 1:3:6)", "defect": "one added H", "series": "Added H atoms in amorphous In–Ga–Zn oxide (In:Ga:Zn = 1:3:6), from site to site", "method": "Plane-wave PAW DFT in our DFT code, at the one k-point (¼, ¼, ¼) and at the film's own fixed lattice. r²SCAN found the structures, with the middle of a smooth cutoff at 330 eV in the searches and then at 540 eV. HSE06, DD-PBE0 and HISS are single points at those structures, at 510 eV. DD-PBE0 has 1/ε∞ = 0.288 of exact exchange, by the film's calculated ε∞, and HISS is a double range-separated hybrid. An even number of electrons was relaxed without spin, and then tested for a lower magnetic state in r²SCAN, but in the hybrids only at saddles with a narrow gap. \"HSE06, relaxed\" is no single point, but has each structure converged again in HSE06. At each charge DFT relaxed starting structures about the site, and for a full shell that stayed there a learned potential proposed more. The lowest form at the site was taken, which needn't be the lowest in the cell. Where hops were searched, it then settled, step by step, into any lower minimum that it reaches with its electrons kept, either over less than 0.2 eV or, if that minimum is no hop away, by a way no higher than its lowest hop. Values are for the settled form unless they say otherwise. H was searched throughout one sphere, of radius 3.5 Å about an O, so its forms lie at different places. At +1 it's a hydroxyl. At −1 it was searched as H⁻ on metal, and separately as a hydroxyl beside two electrons that metals trap within 4.2 Å of the H, and a level takes the lower of those in each method unless it says otherwise. That second search mostly began by drawing two metals together as the O between them made way. It had no learned potential, hops or settling, so how fast its form arises is unknown, and charge 0 wasn't started from it. A formation energy has the Fermi level at the conduction edge, counts O from ½O₂ and H from ½H₂ at rest, and has Kumagai and Oba's correction for a charge's images. A level (q/q′) is the Fermi level at which those charges tie. Levels are counted from the same method's conduction edge in the perfect cell, with its atoms at rest, so a negative one is in the gap and a positive one in the band. That edge is at Γ, from a 2×2×2 mesh. Electrons that spread over more than a quarter of the atoms are the band's, and give no value. Atoms' shares and charges, lengths and harmonic wavenumbers are r²SCAN's. A free energy adds the ideal gas and three modes for each atom that comes or goes, and no other change in the film's vibrations or edges. To see whether the glass itself had relaxed, each full shell's form was undone, with any missing O put back in the best of up to 25 holes. A form one hop away wasn't, and may include such a gain. It's the end of one of the lowest few hops, and others may end lower. In, Ga and Zn count as bonded to O within 2.65, 2.35 and 2.5 Å, and to H within 2.45, 2.2 and 2.25. A bond to O is broken or made if it passes that by 0.15 Å on both sides. Coordinates are in Å from the O, the vacant site, the H or the middle of two H.", "film's_making": "The film is modelled by 8 cubic, periodic and stoichiometric cells of 154 atoms, with no surface and no hydrogen of their own. A learned potential cooled each from a melt, at 10 K/ps from 1,900 to 700 K, at no pressure. r²SCAN relaxed the cells to zero pressure, though a cube keeps a shear stress of about 1 GPa, and aged them: it put a vacancy (neutral, and +2) or a proton at each O, or a hydride beside each metal atom, relaxed, undid that and relaxed again, and kept any form that was over 0.04 eV lower with no O–O or metal–metal bond. A wider search can still find lower ones. A sputtered or ALD film isn't made so, and its structure may differ.", "known_errors": "At 34 sites r²SCAN's search was repeated with twice the effort and another seed. Of their 60 forms, 49 kept their energy within 0.05 eV. Seven came out lower, by up to 0.4 eV (about 30% of r²SCAN's gap), and four higher, by up to 0.75. Forms in five compositions were relaxed again in cells eight times as large, in r²SCAN at the lower cutoff and with no new search. Some bare vacancies then gave their electrons to the band, and fell by 0.4 to 1.5 eV (30% of r²SCAN's gap or more), so the small cell can hold forms that a film wouldn't. They were all three neutral ones whose filled level lay within 0.3 eV of the conduction edge, three of 13 from there to 0.7, and seven of nine at +1 within 0.6, but none of 13 deeper forms. With electrons kept at the defect, 39 levels moved by 0.05 eV (root mean square; 4% of that gap), and 81 formation energies by 0.06, but 20 others, in which more than five atoms move over 0.5 Å, by 0.18 (15%). At the same structures, 16 r²SCAN levels differed in VASP by 0.04 eV, and 40 formation energies by 0.07 (root mean squares; 3 and 5% of the gap). From each method's conduction edge, 29 levels lay on average 0.57 eV higher in r²SCAN than in the RPA with G₀W₀'s edge, and 0.40 higher in HSE06 (19 and 14% of G₀W₀'s gap). DD-PBE0's and HISS's differed from the RPA's by 2 and 5% of it (root mean squares), though their gaps are 17% wider. Those tests were made before the hydroxyl was searched at −1. With about twice the starts its energy stayed within 0.05 eV at 17 of 24 sites, fell at six, by up to 0.3 eV (about 25% of r²SCAN's gap), and rose at one, by 0.4. A site then also starts from the whole cell's other minima, which lowered about one in eight, by a median of 0.3 eV and up to 1.2. Others may be missed by as much. In cells eight times as large, 20 forms with two electrons trapped beside one H were relaxed again too. Five of the nine whose filled level lay over r²SCAN's conduction edge or within 0.3 eV of it gave them to the band, but none of 11 deeper ones. With their electrons kept, their levels moved by 0.05 eV (root mean square; 3% of r²SCAN's gap). With the hydroxyl, 13 r²SCAN levels differed in VASP by 0.02 eV (2% of the gap), and 11 lay on average 0.57 eV over the RPA's, HSE06's 0.36 over, DD-PBE0's 0.04 under and HISS's 0.06 over (19, 12, 1 and 2% of G₀W₀'s gap). The correction for images puts its whole charge at the H, which by a model of two point charges lowers its level by about 0.02 eV.", "lab_check": "We found no measured thermodynamic level or formation energy of this defect in an amorphous film, so those and their trends with composition are unchecked. r²SCAN and HSE06 make H a shallow donor in crystalline ZnO, In₂O₃ and β-Ga₂O₃, as H or muonium is observed to be, while DD-PBE0 and HISS put its (+1/−1) level 0.3 eV under β-Ga₂O₃'s conduction edge. In dense amorphous InGaZnO₄ each method makes the lowest H⁺ stabler than the lowest H⁻ up to the conduction edge, in all eight cells, and in HSE06 no neutral atom was stable at any of 58 sites, as measured carriers and muons imply. A hydroxyl beside two trapped electrons, which was searched after that check, is stabler than the cell's lowest H⁺ at the edge in one of them in DD-PBE0 and HISS, and in none in r²SCAN or HSE06. With no bar set, H⁻'s filled level there (at the 50 or so sites where it stood out from the valence band) was on average 27% shallower in HSE06 than a measured state that grows with H but may be OH's, and 3 to 6% deeper in HISS and DD-PBE0. Five of hydrogen's harmonic wavenumbers in crystalline ZnO and In₂O₃ were 5.3% from measured ones in r²SCAN (root mean square, with the stretches' anharmonicity taken out), which just misses our bar of 5%. HSE06's gap of amorphous InGaZnO₄ is 21% under measured ones, and DD-PBE0's and HISS's are 8 to 9% over.", "cell": {"atoms": "In7 Ga21 Zn42 O84", "side_Å": 12.38, "film's_density_g/cm³": 5.44}, "site": "cell 2, site 124, an O that was chosen at random, apart from its cell's others", "cell's_gap_eV": {"r²SCAN": 1.45, "HSE06": 2.64, "DD-PBE0": 3.71, "HISS": 3.54, "HSE06, relaxed": 2.67}, "calculated_static_permittivity_in_the_correction": 11.7, "charges": [{"charge": "+1", "starting_structures": "54, of which 20 went to another place or bonding", "hydrogen_is": "a hydroxyl", "hydrogen": [{"nearest_O_Å": 0.982, "next_O_Å": 1.72, "between_those_O_Å": 2.67, "nearest_O's_metals": "Ga at 1.85 Å (5 O), Ga at 2.04 Å (5 O)", "Bader_charge_e": 0.61}], "from_the_chosen_site_Å": 2.91, "film's_change": {"furthest_move": "O by 2.88 Å", "move_over_0.5_Å": "2 O and 1 Ga", "bonds_broken": "1 Ga–O and 4 Zn–O", "bonds_made": "1 Ga–O and 3 Zn–O"}, "atoms_within_3.5_Å_xyz": "H 0.00 0.00 0.00; O 0.03 0.63 0.75; O -0.33 -0.78 -1.49; Zn -0.61 1.06 -2.02; Ga 1.76 0.80 1.39; Ga -1.93 1.10 1.06; Ga 1.33 -1.53 -1.46; O 2.31 -1.05 0.07; Zn -1.72 -1.87 -0.51; O -1.73 1.99 -0.67; O -2.50 -0.70 0.82; O -0.08 -2.73 0.97; Zn 1.61 -2.08 1.62; O 0.88 2.50 -1.81; O 2.88 1.67 0.23; O 1.77 -0.49 2.80; O -1.53 1.37 2.82", "H's_wavenumbers_cm⁻¹": [3334, 1200, 762], "formation_energy_eV": {"r²SCAN": -0.67, "HSE06": -0.48, "DD-PBE0": -0.08, "HISS": -0.29, "HSE06, relaxed": -0.46}, "of_which_the_images'_correction_in_r²SCAN_eV": 0.08, "to_add_for_a_free_energy_eV": {"for its H, against 0.05 bar of H₂": {"100 °C": 0.45}}}, {"charge": "0", "searched_without": "any start from the hydroxyl beside trapped electrons, which with one electron may be a form too, and the lowest", "starting_structures": "2, of which 1 gave electrons to the conduction band", "hydrogen_is": "H on metal", "hydrogen": [{"nearest_O_Å": 2.4, "its_metals": "Ga at 1.78 Å (5 O)", "Bader_charge_e": -0.16}], "from_the_chosen_site_Å": 3.68, "film's_change": {"furthest_move": "Ga by 0.13 Å"}, "formation_energy_eV": {"r²SCAN": 1.96, "HSE06": 2.3, "DD-PBE0": 2.34, "HISS": 2.41, "HSE06, relaxed": 2.23}}, {"charge": "−1", "searched_as": "H⁻ on metal", "starting_structures": "45, of which 10 went to another place or bonding and 1 gave electrons to the conduction band", "hydrogen_is": "H on metal", "hydrogen": [{"nearest_O_Å": 2.538, "its_metals": "Ga at 1.59 Å (3 O)", "Bader_charge_e": -0.46}], "from_the_chosen_site_Å": 3.55, "film's_change": {"furthest_move": "Ga by 0.70 Å", "move_over_0.5_Å": "1 Ga", "bonds_broken": "2 Ga–O"}, "atoms_within_3.5_Å_xyz": "H 0.00 0.00 0.00; Ga 1.42 -0.01 0.71; Ga -2.18 0.39 0.42; O -1.84 1.22 -1.25; Zn -0.66 0.27 -2.53; O -1.58 0.70 2.08; O 1.99 -1.88 -0.63; O 2.67 0.82 -0.40; O 1.29 -1.30 2.16; O 1.32 1.29 2.15; O -0.61 -1.61 -2.31; O -2.60 -1.42 0.23; Zn -0.14 -0.25 3.04; O 0.74 1.74 -2.42; Zn 1.34 -2.84 0.95; In -0.54 3.03 -1.17; Ga 1.05 -2.33 -2.16; Zn -1.84 -2.63 -1.10", "H's_wavenumbers_cm⁻¹": [1806, 747, 632], "formation_energy_eV": {"r²SCAN": 0.72, "HSE06": 0.55, "DD-PBE0": 0.09, "HISS": 0.13, "HSE06, relaxed": 0.52}, "of_which_the_images'_correction_in_r²SCAN_eV": 0.12, "to_add_for_a_free_energy_eV": {"for its H, against 0.05 bar of H₂": {"100 °C": 0.31, "250 °C": 0.43}}}, {"charge": "−1", "searched_as": "a hydroxyl beside two trapped electrons", "starting_structures": "91, of which 17 went to another place or bonding, 22 gave electrons to the conduction band and 5 trapped their charge elsewhere in the film", "hydrogen_is": "a hydroxyl", "hydrogen": [{"nearest_O_Å": 0.976, "next_O_Å": 2.0, "between_those_O_Å": 2.91, "nearest_O's_metals": "Zn at 1.95 Å (4 O), Zn at 2.00 Å (4 O), Zn at 2.33 Å (5 O)", "Bader_charge_e": 0.59}], "trapped_electrons": {"of_the_highest_filled_level": "Ga with 3 O has 20% (and gains 0.57 e), Ga with 3 O has 19% (and gains 0.60 e)", "closest_of_those_metals": "Ga–Ga at 2.35 Å, against 4.27 in the perfect film"}, "from_the_chosen_site_Å": 1.51, "film's_change": {"furthest_move": "Ga by 1.18 Å", "move_over_0.5_Å": "2 Ga and 3 O", "bonds_broken": "2 Ga–O and 1 Zn–O"}, "atoms_within_3.5_Å_xyz": "H 0.00 0.00 0.00; O 0.25 -0.64 -0.69; O -1.01 0.59 1.63; Zn 2.18 -0.47 -0.46; Zn -0.01 -2.43 0.16; Ga -2.40 0.22 0.43; O 2.04 1.11 0.82; O -1.99 1.07 -1.16; Zn -1.10 -0.05 -2.49; O 0.96 -1.97 1.86; Zn -0.41 -0.86 2.73; O -2.41 -1.58 0.25; Zn 0.69 2.34 1.62; O -0.75 3.22 0.59; Ga -1.58 2.87 -0.95; O 2.80 0.73 -1.88", "H's_wavenumbers_cm⁻¹": [3520, 1021, 871], "trapped_electrons'_Kohn–Sham_level_eV": {"r²SCAN": -0.98, "HSE06": -1.78, "DD-PBE0": -2.77, "HISS": -2.47, "HSE06, relaxed": -1.77}, "formation_energy_eV": {"r²SCAN": 0.19, "HSE06": -0.06, "DD-PBE0": -0.52, "HISS": -0.49, "HSE06, relaxed": -0.09}, "of_which_the_images'_correction_in_r²SCAN_eV": 0.08, "to_add_for_a_free_energy_eV": {"for its H, against 0.05 bar of H₂": {"100 °C": 0.45}}, "relaxed_at_+1,_in_r²SCAN_at_the_lower_cutoff": {"over_the_form_given_at_+1_eV": 0.61, "film's_furthest_atom_from_its_first_place_Å": 0.5}}], "level_(+1/−1)_from_the_conduction_edge_eV": {"r²SCAN": 0.43, "HSE06": 0.21, "DD-PBE0": -0.22, "HISS": -0.1, "HSE06, relaxed": 0.18}, "that_level_with_each_form_at_−1_eV": {"searched as H⁻ on metal": {"r²SCAN": 0.69, "HSE06": 0.52, "DD-PBE0": 0.09, "HISS": 0.21, "HSE06, relaxed": 0.49}, "searched as a hydroxyl beside two trapped electrons": {"r²SCAN": 0.43, "HSE06": 0.21, "DD-PBE0": -0.22, "HISS": -0.1, "HSE06, relaxed": 0.18}}, "stable_charge_at_the_conduction_edge,_before_any_hop": {"r²SCAN": "+1", "HSE06": "+1", "DD-PBE0": "−1", "HISS": "−1", "HSE06, relaxed": "+1"}, "those_methods_agree_on_it": false, "notes": ["At charge +1, the film doesn't go back once the defect is undone, but in r²SCAN stays 0.25 eV over where it began.", "In the first form at −1, it settled outside the places or the bonding that were searched, and the values are for where it went."], "note_on_the_runs": "A run of rough relaxations has up to four, with the time of all and the steps of the longest.", "run_times": ["rough r²SCAN relaxations of a search, in our DFT code, 32 runs (154 to 155 atoms): 31 to 596 s each on 8 vCPUs (AMD EPYC).", "relaxations with a learned potential, and not DFT, 2 runs (155 atoms): 3 to 4 s each on one shared H100.", "r²SCAN relaxation and single point, in our DFT code, 5 runs (154 to 155 atoms): 134 to 294 s each on 8 vCPUs (AMD EPYC).", "single points in HSE06, DD-PBE0, HISS, with the search for lower states, in our DFT code, 4 runs (154 to 155 atoms): 33 to 66 s each on one H200.", "HSE06 relaxation and single point, in our DFT code, 4 runs (154 to 155 atoms): 19 to 38 s each on one H200.", "r²SCAN force constants by finite differences, in our DFT code, 3 runs (155 atoms): 147 to 430 s each on 8 vCPUs (AMD EPYC, Intel Xeon).", "the molecule H₂ in each method, in our DFT code (2 atoms): 46 s on one H200.", "rough r²SCAN relaxations of a search, in our DFT code, 25 runs (154 to 155 atoms): 128 to 3,563 s each on 4 vCPUs (AMD EPYC, Intel Xeon).", "single points in HSE06, DD-PBE0, HISS, with the search for lower states, in our DFT code (155 atoms): 40 s on one H100.", "HSE06 relaxation and single point, in our DFT code (155 atoms): 22 s on one H100.", "r²SCAN relaxation and single point, in our DFT code (154 atoms): 11 s on one H200.", "single points in r²SCAN, HSE06, DD-PBE0, HISS, with the search for lower states, in our DFT code (154 atoms): 103 s on one H200.", "single points in HSE06, with the search for lower states, in our DFT code (154 atoms): 30 s on one H200."]}